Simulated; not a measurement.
{"formula": "LiSr3IrO6", "space_group": "C2/c", "property": "lattice thermal conductivity", "of": {"temperature_K": 300}, "method": {"name": "the phonons' Boltzmann equation with three-phonon, four-phonon and isotope scattering but none by spins, and wave-like tunnelling between branches, on forces from r²SCAN", "program": "The DFT code, phono3py 4.13 and FourPhonon 1.3, with our own scripts for the force constants", "known_error": "Our test against measurement left out runs that failed such a check."}, "notes": ["The crystal is taken as perfectly ordered, and any mixing of its elements on one kind of site, as in a solid solution, would usually lower the conductivity, and greatly if their masses differ widely.", "The forces are those of the antiferromagnetic state that was calculated, at 0 K. Heat that the spins carry is left out, and so is their scattering of phonons. That scattering would lower the lattice's part, above all where the spins are disordered. In our test at 300 K, MnF₂, MnO and MnTe, and NiO and Fe₂O₃ with a U, came out at 0.7 to 1.4 times their measured conductivities, but Cr₂O₃ at 3.4 times.", "An element's sites are numbered in the order in which the structure lists them.", "Wavevectors q are in the reciprocal axes of the conventional cell.", "The values leave out spin–orbit coupling.", "The remaining notes are on the crystal's structure and ground state.", "The magnetic orders were compared without spin–orbit coupling, which is strong on Ir, and can change which is lowest.", "r²SCAN can choose the wrong magnetic order, or give one to a crystal that really has none."], "caution": "Some of these results are doubtful; see the notes after them.", "values": {"conductivity_W_per_m_K": null}, "structure": {"cell": {"a": 9.163, "b": 9.646, "c": 6.757, "beta": 92.5}, "sites": [["Li", "4e", 0, 0.7391, 0.25], ["Sr", "4e", 0, 0.3924, 0.25], ["Sr", "8f", 0.1842, 0.0713, 0.3934], ["Ir", "4c", 0.25, 0.25, 0], ["O", "8f", 0.0721, 0.1524, 0.0553], ["O", "8f", 0.1297, 0.4138, 0.9137], ["O", "8f", 0.2264, 0.1843, 0.7184]], "relaxed_in": "r²SCAN", "starting_structure": "a calculated one from the Materials Project"}, "ground_state": {"method": "r²SCAN", "program": "dft", "energy_above_hull_meV_per_atom": 0, "magnetic_order": "antiferromagnetic"}, "notes_on_the_results": {"notes": ["Those differ slightly, which adds to the error of any difference between the runs, and can by itself fail a check.", "The conductivity isn't settled, since the fitted force constants miss the cubic forces by 29.2%, where the limit is 25%. That is a failure of the fit, which in a magnet or a metal can come of the electrons changing their state as the atoms move.", "The solution itself came to 3.60 W/(m K), as a mean over directions. That and the figures below may be far off, and count as no values. The force constants were fitted to the forces in 36 randomly displaced supercells, with Born charges found by perturbation theory with PBEsol+U, on the crystal as relaxed in that, with a U of 2.5 eV on Ir.", "By direction, the solution came to 3.25 W/(m K) along a, 3.56 along b and 4.00 along c.", "The heat capacity is 2.54 MJ/(m³ K). In displacements as large as classical thermal motion's, the cubic forces are 17% of the harmonic ones. The strongest bonds set that figure, which says little of a loosely held atom. Over all the modes, most of which carry little heat, the phonons' widths are on average 3.1% of their frequencies. Four-phonon collisions make 3% of the scattering of those that carry the heat.", "Half of the heat is carried by phonons below 63 cm⁻¹, and nine tenths below 139, in a spectrum that reaches 686 and whose widest gap runs from 423 to 474. Half is carried by free paths of over 24 nm, in modes that hold 0.78% of the heat capacity. Half is carried by phonons that are faster than 2.8 km/s, and half by those that live longer than 7.1 ps. These medians follow whichever modes still carry the heat, so more scattering can raise them.", "By frequency, 28% of the heat is carried below 40 cm⁻¹, and from there, in steps of 20 cm⁻¹, the shares are 18, 24, 11, 5, 4, 3, 1 and 1%, with 5% above 200. By branch, counted from the lowest at each wavevector, the first 6 carry 19, 27, 30, 4, 3 and 2%, and the other 60 together 16%.", "These are the 8 modes with the largest shares of the heat on this mesh of 250 wavevectors, each with its number of equivalent wavevectors, its frequency, speed and lifetime, and their joint share: branch 3 at q = (0, 1/5, 0), ×2, 38 cm⁻¹, 5.4 km/s, 28 ps, 4.1%; branch 3 at q = (0, 1/5, 1/5), ×4, 63 cm⁻¹, 5.0 km/s, 11 ps, 3.4%; branch 2 at q = (1/5, 0, 0), ×2, 23 cm⁻¹, 3.2 km/s, 52 ps, 3.1%; branch 3 at q = (0, 0, 1/5), ×2, 51 cm⁻¹, 5.0 km/s, 13 ps, 2.7%; branch 3 at q = (1/5, 1/5, 0), ×4, 50 cm⁻¹, 4.8 km/s, 11 ps, 2.4%; branch 2 at q = (1/5, 1/5, 0), ×4, 31 cm⁻¹, 3.1 km/s, 24 ps, 2.2%; branch 3 at q = (1/5, 0, 0), ×2, 35 cm⁻¹, 4.8 km/s, 17 ps, 2.2%; branch 3 at q = (1/5, 1/5, −1/5), ×4, 75 cm⁻¹, 5.0 km/s, 8.3 ps, 2.2%. The modes nearest Γ also stand for the longer waves that the mesh misses, so their shares, and those of the lowest frequencies, depend on the mesh.", "It would be 3% higher without four-phonon scattering, the same with one isotope of each element, and the same by relaxation times. Tunnelling between modes gives 12% of it, or 0.43 W/(m K), which is left out of the shares of the heat above. Our own correction for the longest sound waves, which phono3py's mesh samples poorly, gives 14% of the conductivity. In grains of 100 nm, whose walls scatter every phonon, it is 2.78 W/(m K), or 77% as much. That includes 0.43 W/(m K) of tunnelling, which was calculated again with the walls' scattering added to the modes' widths. Of the heat in those grains, tunnelling aside, half is carried below 69 cm⁻¹ and nine tenths below 153, and the lowest three branches carry 68%. With tunnelling, the conductivity within such a grain is 2.54 W/(m K) along a, 2.70 along b and 3.11 along c. Tunnelling isn't calculated again for the mean values without four-phonon scattering and with one isotope of each element, but is held at 0.43 W/(m K).", "By the fitted force constants, the lowest optical mode at Γ is 106 cm⁻¹, with 79% of its kinetic energy on Sr (78% on Sr2) and 16% on Ir; and the lowest mode of the waves that double the cell, at q = (1/2, 1/2, 0), is 64 cm⁻¹, with 51% of its kinetic energy on Sr (47% on Sr2), 32% on Ir and 16% on O. A mode can be low because its atoms are heavy, so these shares needn't show which atom is held most loosely.", "A separate calculation of its harmonic spectrum, by frozen waves, found no imaginary mode at its own wavevectors.", "The remaining notes are on the crystal's structure and ground state.", "The crystal's relaxation began in space group R-3c with 22 atoms in the primitive cell, and didn't keep that symmetry.", "Against the structure on which the magnetic orders were first compared, the lowest one's relaxation strains the crystal by up to 1.3% and shifts atoms by up to 0.11 Å.", "The ground state's band edges weren't searched for again with spin–orbit coupling, so its gap with that may be too wide.", "Without a U, the gap in r²SCAN of a compound with moments on an open d shell can be several times too narrow.", "By the formula's charges, its Ir has four 5d electrons, and in an octahedron spin–orbit coupling usually leaves such an ion with no moment (J = 0). So the real crystal may well have no moments on Ir, and no order of them. In our tests K₂OsBr₆ and Ba₂YIrO₆ kept their moments even with the coupling, though both are really non-magnetic (Warzanowski et al., doi:10.1103/PhysRevB.108.125120, 2023; and Hammerath et al., arXiv:1707.06027, 2017)."]}, "run_times": {"this_property": ["Drawing of randomly displaced supercells: 3 s on 4 vCPUs (AMD EPYC).", "r²SCAN single point, 37 runs (spin-polarised): from 3.3 min (132 atoms, 16 k-points) to 18 min (220 atoms, 12 k-points) on 16 vCPUs (AMD EPYC), summing to 5.8 h.", "r²SCAN single point (220 atoms, 12 k-points, spin-polarised): 17 min on 32 vCPUs (AMD EPYC).", "r²SCAN single point, 2 runs (220 atoms, spin-polarised): 26 min (2×2×2 k-mesh) and 2.3 h (18 k-points) on 32 vCPUs (AMD EPYC).", "PBEsol+U single point, 4 runs (44 atoms, spin-polarised): from 9 s (16 k-points) to 33 s (72 k-points) on 16 vCPUs (AMD EPYC), summing to 80 s.", "PBEsol+U search for the lowest filling of the orbitals (44 atoms, 6 k-points, spin-polarised, light settings): 4.1 min on 4 vCPUs (AMD EPYC).", "PBEsol+U relaxation (44 atoms, 45 k-points, spin-polarised, 8 steps): 44 s on 16 vCPUs (AMD EPYC).", "PBEsol+U single point with band energies, 3 runs (44 atoms, 72 k-points, spin-polarised): from 38 s (bands at 19 k-points) to 98 s (bands at 88 k-points) on 16 vCPUs (AMD EPYC), summing to 3.0 min.", "PBEsol+U DFPT permittivity and Born charges with their ground state (44 atoms, 72 k-points, further k-points of its own for the field's response, spin-polarised): 4.3 min on 16 vCPUs (AMD EPYC).", "phono3py and FourPhonon, phonon Boltzmann transport with three-phonon scattering and randomly sampled four-phonon processes, after a fit of force constants to given forces (22 atoms, 250 three-phonon q-points): 12 min on 16 vCPUs (Intel Xeon).", "Together these used 196 vCPU-hours."]}}